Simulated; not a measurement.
{"formula": "Hf2FeNi", "space_group": "P4/mmm", "property": "plasma frequency and Fermi velocity", "method": {"name": "r²SCAN", "program": "The DFT code and BoltzTraP2 26.3.1", "known_error": "In our tests on 28 metals, its plasma frequencies missed the measured ones by 13% in the median and were mostly too high, most of all in the magnets Fe and FeSn, at 1.7 and 2.6 times the measured."}, "notes": ["BoltzTraP2 interpolated the bands from 288 irreducible k-points. The sums over the Fermi surface are at 300 K, without spin–orbit coupling. The plasma frequency is Drude's, unscreened. All electrons are taken to have one mean free path λ, which isn't calculated. Correlations that make electrons heavier are left out.", "These are the figures of the magnetic order that is given, and can change much with that order.", "The remaining notes are on the crystal's structure and ground state.", "r²SCAN puts the magnetic metals Cr, Fe and Co too low in energy beside many of their compounds, so one that has been made can seem unstable, most of all where that element is among its competing phases.", "r²SCAN can give a metal moments that are too large, or that the real one lacks, and can choose the wrong order."], "structure": {"cell": {"a": 3.178, "c": 6.249}, "sites": [["Hf", "2g", 0, 0, 0.2463], ["Fe", "1c", 0.5, 0.5, 0], ["Ni", "1d", 0.5, 0.5, 0.5]], "relaxed_in": "r²SCAN", "starting_structure": "a calculated one from the Alexandria database"}, "values": {"plasma_frequency_eV": 4.97, "rms_fermi_velocity_1e5_m_per_s": 4.7, "resistivity_times_mean_free_path_1e-16_ohm_m2": 9.88, "lowest_plasma_frequency_eV": 4.76, "highest_plasma_frequency_eV": 5.07, "resistivity_times_mean_free_path_along_best_axis_1e-16_ohm_m2": 9.44, "resistivity_times_mean_free_path_along_worst_axis_1e-16_ohm_m2": 10.9, "spin_polarisation_of_current_percent": 39}, "ground_state": {"method": "r²SCAN", "program": "dft", "energy_above_hull_meV_per_atom": 67, "magnetic_order": "ferromagnetic"}, "notes_on_the_results": {"notes": ["The plasma frequency is 5.07 eV in the ab plane and 4.76 along c, with a root mean square of 4.97.", "The resistivity times λ is 9.44 × 10⁻¹⁶ Ω m² in the ab plane and 10.9 along c, with a harmonic mean of 9.88.", "The mean plasma frequency is 4.14 eV for the majority spin and 2.75 eV for the minority spin, which add in squares. In these sums the two spins have 0.38 and 0.29 states per eV and atom, with root-mean-square velocities of 5.19 and 3.96 × 10⁵ m/s. With one relaxation time, the current's spin polarisation is 39%, in favour of the majority spin."]}, "run_times": {"this_property": ["r²SCAN single point with band energies, 3 runs (4 atoms, 3,600 k-points, spin-polarised): from 17 s (bands at 288 k-points) to 23 s (bands at 320 k-points) on 16 vCPUs (AMD EPYC), summing to 59 s.", "BoltzTraP2, band interpolation and Boltzmann transport, 2 runs (4 atoms, 9 bands): 12 s (126 irreducible k-points) and 12 s (288 irreducible k-points) on 4 vCPUs (AMD EPYC).", "Together these used 17 vCPU-minutes."]}}